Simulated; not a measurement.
{"formula": "SiS2", "space_group": "Ibam", "property": "point defect", "of": {"defect": "Al on Si's site"}, "method": {"name": "HSE06 supercell at one k-point, with the atoms held where r²SCAN+rVV10 left them after a search in PBEsol, and corrected for its size", "program": "VASP 6.6.1, with our DFT code for the band gap and the permittivities, and pydefect 0.10.1 for the correction", "known_error": "Only two deep acceptors' levels were checked, which were 0.06 and 0.13 eV deeper than measured."}, "notes": ["Charges from +1 to −1 were calculated, in a supercell of 48 atoms whose images lie 11.0 Å apart. There, at one mean-value k-point, away from Γ, VASP relaxed six defect structures with PBEsol, and then, with r²SCAN+rVV10, the best at each charge that the defect held. A relaxation stops, often at its first step in the second functional, once it is predicted to gain under 4 meV more in the first or 8 meV in the second, and that gain is counted. One that runs out of steps may have up to 50 meV left. The size correction (after Kumagai and Oba) uses a static permittivity of 3.7 to 7.7 by axis.", "Only the nearest neighbours are listed, so longer bonds may be left out.", "The remaining notes are on the crystal's structure and ground state.", "The crystal lies 7 meV per atom above another structure of this formula, one from the Materials Project in space group P2_1/c, whose strongest bonds, judged by their lengths, form layers.", "A real form can lie above another if it is made at high pressure or temperature. DFT can also misrank two forms, as r²SCAN puts rutile above anatase, and hcp Co above bcc.", "The gap in r²SCAN+rVV10 is typically 20 to 30% too narrow, by our tests."], "caution": "Some of these results are doubtful; see the notes after them.", "values": {"host_band_gap_eV": 3.84, "stable_charges": [0, -1], "transition_levels": [{"charges": "0/-1", "above_valence_band_eV": 0.74, "below_conduction_band_eV": 3.1}]}, "structure": {"cell": {"a": 5.537, "b": 9.543, "c": 5.524}, "sites": [["Si", "4a", 0, 0, 0.25], ["S", "8j", 0.211, 0.1184, 0]], "relaxed_in": "r²SCAN+rVV10", "starting_structure": "a measured one from the Crystallography Open Database"}, "ground_state": {"method": "r²SCAN+rVV10", "program": "our DFT code", "energy_above_hull_meV_per_atom": 7, "magnetic_order": "none"}, "notes_on_the_results": {"notes": ["VASP then ran HSE06 on two of the defect's structures and on the perfect cell, with the atoms held. Those are the states that were stable in r²SCAN or might become so, and the hybrid hasn't tested any other charge. The valence-band top is the perfect cell's highest level, moved by r²SCAN's step from its k-point to the true top, and the gap of 3.8 eV is HSE06's by our DFT code.", "As the Fermi level rises through the gap, the defect's charge goes from 0 to −1. (0/−1) lies 0.74 eV above the valence-band top and 3.10 eV below the conduction-band bottom. No positive state was found to be stable in the gap.", "Counting from the valence-band top, the study from r²SCAN+rVV10's energies, in the same gap, has (0/−1) at 1.00 eV.", "At a charge of −1, it has 4 S at 2.25 Å, where Si had 4 S at 2.13 Å. At a charge of 0, with one unpaired electron and 83% of the atoms' spin on eight S, it has 4 S at 2.25 Å, where Si had 4 S at 2.13 Å.", "HSE06 often makes so wide a gap too narrow, by a few tenths of an eV or, in the widest, by over 2 eV, so levels may lie further from one edge or both than is given, and one just inside the true gap may be missed."]}, "run_times": {"this_property": ["Our DFT code, r²SCAN single point, 2 runs (6 atoms): 6 s (72 k-points) and 8 s (245 k-points) on 4 vCPUs (AMD EPYC).", "Our DFT code, r²SCAN single point with band energies, 3 runs (6 atoms): from 6 s (72 k-points, bands at 18 k-points) to 11 s (72 k-points, bands at 97 k-points) on 4 vCPUs (AMD EPYC), summing to 24 s.", "Our DFT code, HSE06 single point with band energies (6 atoms, 32 k-points, bands at 2 k-points): 6 s on 16 vCPUs (AMD EPYC).", "Our DFT code, r²SCAN DFPT Γ-point phonons, permittivity and Born charges with their ground state (6 atoms, 72 k-points, further k-points of its own for the field's response): 10 s on 16 vCPUs (AMD EPYC).", "pydefect, finite-size charge corrections, 14 runs: 2 to 3 s each on 4 vCPUs, summing to 34 s.", "Its runs, timed or not, include those on the perfect crystal, and the semilocal search for the defect's structures."]}}